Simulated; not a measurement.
{"formula": "Pt2GeSi", "space_group": "Pmc2_1", "property": "plasma frequency and Fermi velocity", "method": {"name": "r²SCAN", "program": "The DFT code and BoltzTraP2 26.3.1", "known_error": "In our tests on 28 metals, its plasma frequencies missed the measured ones by 13% in the median and were mostly too high, most of all in the magnets Fe and FeSn, at 1.7 and 2.6 times the measured."}, "notes": ["BoltzTraP2 interpolated the bands from 280 irreducible k-points. The sums over the Fermi surface are at 300 K, without spin–orbit coupling. The plasma frequency is Drude's, unscreened. All electrons are taken to have one mean free path λ, which isn't calculated. Correlations that make electrons heavier are left out."], "caution": "The crystal's structure or ground state is in some doubt; see the notes after the results.", "structure": {"cell": {"a": 3.667, "b": 6.05, "c": 5.69}, "sites": [["Pt", "2a", 0, 0.0465, 0], ["Pt", "2b", 0.5, 0.4323, 0.0168], ["Ge", "2a", 0, 0.3386, 0.6912], ["Si", "2b", 0.5, 0.1653, 0.3251]], "relaxed_in": "r²SCAN", "starting_structure": "a calculated one from the Open Quantum Materials Database"}, "values": {"plasma_frequency_eV": 4.47, "rms_fermi_velocity_1e5_m_per_s": 7.37, "resistivity_times_mean_free_path_1e-16_ohm_m2": 19.4, "lowest_plasma_frequency_eV": 4.01, "highest_plasma_frequency_eV": 4.73, "resistivity_times_mean_free_path_along_best_axis_1e-16_ohm_m2": 17.7, "resistivity_times_mean_free_path_along_worst_axis_1e-16_ohm_m2": 23.5}, "ground_state": {"method": "r²SCAN", "program": "dft", "energy_above_hull_meV_per_atom": 27, "magnetic_order": "none"}, "notes_on_the_results": {"notes": ["The plasma frequency is 4.73 eV along a, 4.63 along c and 4.01 along b, with a root mean square of 4.47. On their own k-mesh, these sums have 0.22 states per eV and atom at the Fermi level.", "The resistivity times λ is 17.7 × 10⁻¹⁶ Ω m² along c, 17.9 along a and 23.5 along b, with a harmonic mean of 19.4.", "The remaining notes are on the crystal's structure and ground state.", "Another structure of this formula, one from OQMD in space group P2_1/m, lies 18 meV per atom below the crystal."]}, "run_times": {"this_property": ["r²SCAN single point with band energies (8 atoms, 350 k-points, bands at 116 k-points): 31 s on 4 vCPUs (Intel Xeon).", "r²SCAN single point with band energies, 2 runs (8 atoms, 350 k-points): 13 s (bands at 280 k-points) and 17 s (bands at 320 k-points) on 16 vCPUs (Intel Xeon).", "BoltzTraP2, band interpolation and Boltzmann transport, 2 runs (8 atoms, 4 bands): 6 s (116 irreducible k-points) and 6 s (280 irreducible k-points) on 4 vCPUs (AMD EPYC).", "Together these used 11 vCPU-minutes."]}}